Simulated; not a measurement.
{"formula": "Y4AgAl", "space_group": "P4/mmm", "property": "plasma frequency and Fermi velocity", "method": {"name": "r²SCAN", "program": "The DFT code and BoltzTraP2 26.3.1", "known_error": "In our tests on 28 metals, its plasma frequencies missed the measured ones by 13% in the median and were mostly too high, most of all in the magnets Fe and FeSn, at 1.7 and 2.6 times the measured."}, "notes": ["BoltzTraP2 interpolated the bands from 455 irreducible k-points. The sums over the Fermi surface are at 300 K, without spin–orbit coupling. The plasma frequency is Drude's, unscreened. All electrons are taken to have one mean free path λ, which isn't calculated. Correlations that make electrons heavier are left out.", "These are the figures of the magnetic order that is given, and can change much with that order.", "The remaining notes are on the crystal's structure and ground state.", "r²SCAN can give a metal moments that are too large, or that the real one lacks, and can choose the wrong order."], "caution": "The crystal's structure or ground state is in some doubt; see the notes after the results.", "structure": {"cell": {"a": 3.651, "c": 12.145}, "sites": [["Y", "2g", 0, 0, 0.3523], ["Y", "2h", 0.5, 0.5, 0.1483], ["Ag", "1a", 0, 0, 0], ["Al", "1d", 0.5, 0.5, 0.5]], "relaxed_in": "r²SCAN", "starting_structure": "a calculated one from the Alexandria database"}, "values": {"plasma_frequency_eV": 2.78, "rms_fermi_velocity_1e5_m_per_s": 3.6, "resistivity_times_mean_free_path_1e-16_ohm_m2": 23.7, "lowest_plasma_frequency_eV": 1.41, "highest_plasma_frequency_eV": 3.26, "resistivity_times_mean_free_path_along_best_axis_1e-16_ohm_m2": 17.5, "resistivity_times_mean_free_path_along_worst_axis_1e-16_ohm_m2": 78.7}, "ground_state": {"method": "r²SCAN", "program": "dft", "energy_above_hull_meV_per_atom": 36, "magnetic_order": "antiferromagnetic", "kind_of_order_is_decided_in_this_method": false}, "notes_on_the_results": {"notes": ["The plasma frequency is 3.26 eV in the ab plane and 1.41 along c, with a root mean square of 2.78. On their own k-mesh, these sums have 0.62 states per eV and atom at the Fermi level.", "The resistivity times λ is 17.5 × 10⁻¹⁶ Ω m² in the ab plane and 78.7 along c, with a harmonic mean of 23.7.", "The remaining notes are on the crystal's structure and ground state.", "The magnetic order is undecided, since the lowest states are too close to rank with confidence."]}, "run_times": {"this_property": ["r²SCAN single point with band energies, 7 runs (12 atoms, 288 k-points, spin-polarised): from 20 s (bands at 42 k-points) to 60 s (bands at 320 k-points) on 16 vCPUs (AMD EPYC), summing to 4.4 min.", "BoltzTraP2, band interpolation and Boltzmann transport, 4 runs (12 atoms): from 4 s (18 bands, 42 irreducible k-points) to 5 s (20 bands, 455 irreducible k-points) on 4 vCPUs (Intel Xeon), summing to 19 s.", "Together these used 71 vCPU-minutes."]}}